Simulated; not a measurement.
{"formula": "CeAg2Ge2", "space_group": "I4/mmm", "property": "plasma frequency and Fermi velocity", "method": {"name": "r²SCAN", "program": "The DFT code and BoltzTraP2 26.3.1", "known_error": "In our tests on 28 metals, its plasma frequencies missed the measured ones by 13% in the median and were mostly too high, most of all in the magnets Fe and FeSn, at 1.7 and 2.6 times the measured."}, "notes": ["BoltzTraP2 interpolated the bands from 180 irreducible k-points. The sums over the Fermi surface are at 300 K, without spin–orbit coupling. The plasma frequency is Drude's, unscreened. All electrons are taken to have one mean free path λ, which isn't calculated. Correlations that make electrons heavier are left out.", "These are the figures of the magnetic order that is given, and can change much with that order.", "Where Ce's 4f states lie at the Fermi level, their correlation can make the real velocity and plasma frequency far lower.", "The remaining notes are on the crystal's structure and ground state.", "r²SCAN leaves the 4f electron of trivalent Ce at the Fermi level, which can make an insulator a metal. A partly filled 4f shell has several states in r²SCAN, and a calculation can end in one that is up to 0.1 eV per atom above the lowest.", "r²SCAN can give a metal moments that are too large, or that the real one lacks, and can choose the wrong order."], "caution": "The crystal's structure or ground state is in some doubt; see the notes after the results.", "structure": {"cell": {"a": 4.308, "c": 11.046}, "sites": [["Ce", "2a", 0, 0, 0], ["Ag", "4d", 0, 0.5, 0.25], ["Ge", "4e", 0, 0, 0.3897]], "relaxed_in": "r²SCAN", "starting_structure": "a measured one from the Crystallography Open Database"}, "values": {"plasma_frequency_eV": 3.79, "rms_fermi_velocity_1e5_m_per_s": 6.46, "resistivity_times_mean_free_path_1e-16_ohm_m2": 23.5, "lowest_plasma_frequency_eV": 3.44, "highest_plasma_frequency_eV": 3.95, "resistivity_times_mean_free_path_along_best_axis_1e-16_ohm_m2": 22.8, "resistivity_times_mean_free_path_along_worst_axis_1e-16_ohm_m2": 24.8, "spin_polarisation_of_current_percent": -18}, "ground_state": {"method": "r²SCAN", "program": "dft", "energy_above_hull_meV_per_atom": 0, "magnetic_order": "ferromagnetic", "kind_of_order_is_decided_in_this_method": false}, "notes_on_the_results": {"notes": ["The plasma frequency is 3.95 eV in the ab plane and 3.44 along c, with a root mean square of 3.79.", "The resistivity times λ is 22.8 × 10⁻¹⁶ Ω m² in the ab plane and 24.8 along c, with a harmonic mean of 23.5.", "The mean plasma frequency is 2.43 eV for the majority spin and 2.91 eV for the minority spin, which add in squares. In these sums the two spins have 0.16 and 0.11 states per eV and atom, with root-mean-square velocities of 5.39 and 7.73 × 10⁵ m/s. With one relaxation time, the current's spin polarisation is 18%, in favour of the minority spin.", "The remaining notes are on the crystal's structure and ground state.", "The magnetic order is undecided, since the lowest states are too close to rank with confidence.", "The magnetic order is in doubt, since the runs that ranked the orders may have filled the orbitals differently.", "An earlier run with moments ended about 35 meV per atom below the ground state that is given, in a state of the electrons that the final runs didn't find again. So the crystal's energy is probably too high by about that, and the differences between its magnetic orders are in doubt."]}, "run_times": {"this_property": ["r²SCAN single point with band energies (5 atoms, 864 k-points, bands at 89 k-points, spin-polarised): 80 s on 4 vCPUs (AMD EPYC).", "r²SCAN single point with band energies, 2 runs (5 atoms, 864 k-points, spin-polarised): 34 s (bands at 180 k-points) and 38 s (bands at 320 k-points) on 16 vCPUs (AMD EPYC).", "BoltzTraP2, band interpolation and Boltzmann transport, 2 runs (5 atoms, 8 bands): 16 s (89 irreducible k-points) and 17 s (180 irreducible k-points) on 4 vCPUs (AMD EPYC).", "Together these used 27 vCPU-minutes."]}}